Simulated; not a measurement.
{"formula": "Ir3InB", "space_group": "Pm-3m", "property": "plasma frequency and Fermi velocity", "method": {"name": "r²SCAN", "program": "The DFT code and BoltzTraP2 26.3.1", "known_error": "In our tests on 28 metals, its plasma frequencies missed the measured ones by 13% in the median and were mostly too high, most of all in the magnets Fe and FeSn, at 1.7 and 2.6 times the measured."}, "notes": ["BoltzTraP2 interpolated the bands from 110 irreducible k-points. The sums over the Fermi surface are at 300 K, without spin–orbit coupling. The plasma frequency is Drude's, unscreened. All electrons are taken to have one mean free path λ, which isn't calculated. Correlations that make electrons heavier are left out."], "structure": {"cell": {"a": 4.14}, "sites": [["Ir", "3c", 0, 0.5, 0.5], ["In", "1a", 0, 0, 0], ["B", "1b", 0.5, 0.5, 0.5]], "relaxed_in": "r²SCAN", "starting_structure": "a calculated one from the Alexandria database"}, "values": {"plasma_frequency_eV": 3.96, "rms_fermi_velocity_1e5_m_per_s": 4.42, "resistivity_times_mean_free_path_1e-16_ohm_m2": 14.2}, "ground_state": {"method": "r²SCAN", "program": "dft", "energy_above_hull_meV_per_atom": 106, "magnetic_order": "none"}, "notes_on_the_results": {"notes": ["On their own k-mesh, these sums have 0.44 states per eV and atom at the Fermi level."]}, "run_times": {"this_property": ["r²SCAN single point with band energies, 3 runs (5 atoms, 686 k-points): from 11 s (bands at 56 k-points) to 26 s (bands at 320 k-points) on 4 vCPUs (Intel Xeon), summing to 48 s.", "BoltzTraP2, band interpolation and Boltzmann transport, 2 runs (5 atoms, 4 bands): 3 s (56 irreducible k-points) and 3 s (110 irreducible k-points) on 4 vCPUs (AMD EPYC).", "Together these used 3.6 vCPU-minutes."]}}